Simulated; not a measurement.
{"property": "hyperfine couplings of a paramagnetic defect, as ESR and ENDOR would see them", "host": "polar orthorhombic HfO₂", "formula": "HfO2", "defect": "Mg on a site of Hf next to Sc on a site of Hf", "symbol": "Mg_Hf–Sc_Hf", "charge": 0, "spin_S": "1/2", "method": "Every coupling is calculated by DFT, and not measured, in the plane-wave PAW program VASP 6.6.1 (a patched build), with the tensors as in Szász, Hornos, Marsman and Gali (Phys. Rev. B 88, 075202). Each is under its method's name: the screened hybrid HSE06; DD-PBE0, an unscreened hybrid with a share of 1/ε∞ = 0.212 of exact exchange (with ε∞ from r²SCAN in our DFT code); the meta-GGA r²SCAN; or the GGA PBEsol. With less exact exchange a trapped carrier tends to spread further. The cell has 144 sites, on r²SCAN's lattice from our DFT code, with the Γ point alone, a cutoff of 405 eV and the PAW files Hf_sv, Mg_pv, O and Sc_sv. The starting structure and the spin came from an earlier search over sites, shapes and spins, in r²SCAN and HSE06 in our DFT code. HSE06 relaxed it at that spin, aiming at forces under 0.05 eV/Å. Each method was then made self-consistent at that one structure and spin, from HSE06's orbitals. The contact term includes VASP's perturbative term for the core's polarisation at O and Sc, which VASP finds with a GGA's potential in every method. It leaves out the frozen core's polarisation at Hf and Mg. No quadrupole coupling is given for Hf, as the field gradient there depends too much on the PAW file or on spin–orbit coupling. The calculation is scalar-relativistic, with no spin–orbit coupling, and so has no g shift and no orbital term. It has no vibrations either. Nuclear spins, moments and abundances are from EasySpin's table, after Stone (IAEA INDC(NDS)-0658 and 0650).", "lab_check": "For nuclei other than transition-metal guests' own, the method passed its check against 73 measured couplings of 45 centres: HSE06's median error in a coupling's size was 7%, with 65 within 30%. DD-PBE0's was 7%, r²SCAN's 10% and PBEsol's 19%. HSE06's median error in 16 measured quadrupole couplings' sizes was 8%, and 58 of 71 centres had the point group of their source's model. Signs weren't checked, and many of the measured values were read from abstracts or from others' tables. Another 8 measured centres have no finished calculation.", "known_error": "In tests in HSE06 on a few centres, the largest coupling of the atom with the most spin changed by up to 7% in a cell twice as large (5 centres, in SiC, AlN, Si₃N₄ and HfO₂), by up to 3% with a higher cutoff and finer grids (9 centres), and by under 1% when relaxed further (10). In the first two of those tests, weaker couplings changed by up to 11% and 6%. All of those were at the Γ point. For five more centres in smaller cells of InGaZnO₄, In₂O₃ and ZnO, three of them at a mean-value point, the higher cutoff and finer grids changed none by over 4%. In narrower gaps the spin reaches further, and the errors are larger: for Se⁺ in Si, in PBEsol, 512 sites on a mesh changed the nearest Si's coupling by about 20%, and a weaker one by over a factor of two. Each PAW file was tested on a few small radicals or free ions, against all-electron X2C in PySCF in the same functional, with the coupling's operator by our own code. Each isotope below has VASP's error in a for the worst test with s-like spin, and for the worst with pure p or d spin, whose a comes from polarisation alone, where there was such a test. Those errors are percentages of the all-electron HSE06 value, and a positive one lies on the side away from zero. With p or d spin, much of r²SCAN's and PBEsol's difference from HSE06 in a is this error in the core's treatment, so b and the atoms' spins compare the functionals more fairly. The field gradients weren't tested in that way. Quadrupole couplings of B, Zn, Ga, Ge and In may be somewhat off. Searching 61 defects again, with three times the random moves, found a lower state at 7 of their 183 stable charges (4%).", "definitions": "Couplings are for H = S·A·I, with the state's whole spin S, and include the sign of the isotope's magnetic moment. The isotropic part a is the contact term. The axial part b is half of the dipolar principal value of largest size, so an axial tensor has a + 2b along its axis and a − b across it. At g = 2, 28.0 MHz splits a line by 1 mT. Vzz is the electric field gradient's principal value of largest size, and η is |Vxx − Vyy|/|Vzz|. In the methods other than HSE06, b and Vzz are from the principal values whose axes lie nearest to HSE06's. An atom's spin is the net spin, in electrons, of all the space that is nearer to it than to any other atom, so a vacancy's is shared among its neighbours. The parts by angular momentum are those within its PAW sphere, which misses much of a diffuse orbital and can take in some of a neighbour's. Places are in Å from the defect's middle. They and the axes are in the Cartesian frame of the primitive cell below. A small v is a vacancy.", "notes": ["The search met a lower state, at this charge or another, in which the host had rearranged further or another defect had formed. That state wasn't taken as a start.", "In the search for starts this host's cell held electrons even around isovalent Zr, so a weakly held electron may be partly the host's own."], "structure_in_HSE06": {"in_words": "One Mg lies 0.35 Å from a 7-fold site of Hf, with 7 O at 1.98 to 2.43 Å. One Sc lies on a 7-fold site of Hf, with 6 O at 2.02 to 2.26 Å. Those two atoms are 4.10 Å apart. Of the host's other atoms, these have drawn together: O–O from 2.72 to 1.47 Å.", "atoms_as_element_x_y_z_spin": ["Mg 1.36 -1.54 -0.04 0.00", "Sc -1.36 1.54 0.04 0.00", "O -0.01 -2.20 1.23 0.01", "O 1.45 0.23 -0.92 0.00", "O -2.68 2.51 1.22 0.00", "O -2.01 -0.21 -0.79 0.00", "O 2.52 -2.60 -1.38 0.00", "O 2.65 -2.57 1.24 0.01", "O -0.12 2.65 -1.32 0.00", "O -0.57 0.47 1.74 0.05", "O -0.22 -2.25 -1.37 0.00", "O -0.03 2.92 1.21 0.00", "O -2.85 2.53 -1.34 0.00", "O 2.90 0.00 -0.91 0.00", "O 2.03 -0.11 1.81 0.80"]}, "spin_on_all_atoms_by_element": {"HSE06": {"Hf": -0.03, "Mg": 0.0, "O": 1.03, "Sc": 0.0}, "DD-PBE0": {"Hf": -0.03, "Mg": 0.0, "O": 1.03, "Sc": 0.0}, "r²SCAN": {"Hf": -0.03, "Mg": 0.0, "O": 1.03, "Sc": 0.0}, "PBEsol": {"Hf": -0.03, "Mg": 0.0, "O": 1.03, "Sc": 0.0}}, "isotopes": {"²⁵Mg": {"I": "5/2", "γ/2π_MHz/T": -2.608, "Q_barn": 0.199, "natural_abundance_percent": 10.0, "tests_on_radicals": {"with s-like spin": {"all_electron_a_in_HSE06_MHz": -177, "VASP's_error_percent": {"HSE06": 0, "r²SCAN": -6, "PBEsol": 0}}, "VASP's_error_in_b_in_HSE06_percent": 1}}, "⁴⁵Sc": {"I": "7/2", "γ/2π_MHz/T": 10.359, "Q_barn": -0.22, "natural_abundance_percent": 100.0, "tests_on_radicals": {"with pure d spin": {"all_electron_a_in_HSE06_MHz": -230, "VASP's_error_percent": {"HSE06": 3, "r²SCAN": -24, "PBEsol": 4}}, "with s-like spin": {"all_electron_a_in_HSE06_MHz": 1569, "VASP's_error_percent": {"HSE06": -4, "r²SCAN": 1, "PBEsol": -4}}, "VASP's_error_in_b_in_HSE06_percent": 13}}, "¹⁷O": {"I": "5/2", "γ/2π_MHz/T": -5.774, "Q_barn": -0.0256, "natural_abundance_percent": 0.038, "tests_on_radicals": {"with s-like spin": {"all_electron_a_in_HSE06_MHz": -275, "VASP's_error_percent": {"HSE06": 3, "r²SCAN": 15, "PBEsol": 6}}, "with pure p spin": {"all_electron_a_in_HSE06_MHz": -58.8, "VASP's_error_percent": {"HSE06": 5, "r²SCAN": 69, "PBEsol": 19}}, "VASP's_error_in_b_in_HSE06_percent": 2}}, "¹⁷⁷Hf": {"I": "7/2", "γ/2π_MHz/T": 1.728, "Q_barn": 3.37, "natural_abundance_percent": 18.6, "tests_on_radicals": {"with pure d spin": "none", "with s-like spin": {"all_electron_a_in_HSE06_MHz": 511, "VASP's_error_percent": {"HSE06": 10, "r²SCAN": 10, "PBEsol": 12}}, "VASP's_error_in_b_in_HSE06_percent": -7}}}, "about_the_shells": "No symmetry was imposed on the runs. The approximate point group has those of the crystal's operations that keep the nearby atoms within 0.07 Å (0.2 Å in a flexible network, if its bonds match), and the main spins and their couplings within 15%, in HSE06 or on a mesh if one was run. Spins and tensors are averaged over it, since the supercell and its k-point often have less symmetry than the defect. Where they split like nuclei by more than that, the group found is too low. A shell is the nuclei of one element that lie about as far from the defect's middle and whose principal values match within about 5% of the largest, by symmetry or by chance. Its values are their mean, and its place, neighbours and axis are those of one of them. Only the defect's own atoms, those with the most spin and the most strongly coupled are given, and none that lies nearly as close to the defect's image in the next cell. The values are for one frozen structure, whose spin can be gathered on fewer atoms than ESR finds. A real centre that hops or tunnels between like distortions shows their average, and one on another of the host's sites may differ.", "approximate_point_group": "C1", "shells": [{"nucleus": "²⁵Mg", "count": 1, "role": "the defect's own", "place_Å": "1.36 -1.54 -0.04", "from_the_nearest_atom_with_the_most_spin_Å": 2.43, "neighbours": "7 O at 1.98 to 2.43 Å", "spin_on_each_atom": {"HSE06": -0.001, "DD-PBE0": -0.001, "r²SCAN": -0.001, "PBEsol": -0.001}, "isotropic_a_MHz": {"HSE06": 0.93, "DD-PBE0": 0.92, "r²SCAN": 0.91, "PBEsol": 0.87}, "axial_b_MHz": {"HSE06": -0.24, "DD-PBE0": -0.24, "r²SCAN": -0.21, "PBEsol": -0.18}, "principal_values_in_HSE06_MHz": [1.18, 1.16, 0.44], "axis_of_b_in_HSE06": "0.26 0.57 0.78", "quadrupole_coupling_eQVzz/h_MHz": {"HSE06": 9.61, "DD-PBE0": 9.48, "r²SCAN": 9.66, "PBEsol": 8.48}, "η_in_HSE06": 0.84}, {"nucleus": "⁴⁵Sc", "count": 1, "role": "the defect's own", "place_Å": "-1.36 1.54 0.04", "from_the_nearest_atom_with_the_most_spin_Å": 4.17, "neighbours": "6 O at 2.02 to 2.26 Å", "spin_on_each_atom": {"HSE06": 0.0, "DD-PBE0": 0.0, "r²SCAN": 0.0, "PBEsol": 0.001}, "isotropic_a_MHz": {"HSE06": -0.27, "DD-PBE0": -0.35, "r²SCAN": -0.74, "PBEsol": -1.57}, "core's_part_of_a_in_HSE06_MHz": -0.03, "axial_b_MHz": {"HSE06": 0.43, "DD-PBE0": 0.46, "r²SCAN": 0.58, "PBEsol": 0.77}, "principal_values_in_HSE06_MHz": [-0.85, 0.6, -0.55], "axis_of_b_in_HSE06": "0.34 -0.29 0.90", "quadrupole_coupling_eQVzz/h_MHz": {"HSE06": -18.4, "DD-PBE0": -18.3, "r²SCAN": -18.3, "PBEsol": -17.7}, "η_in_HSE06": 0.9}, {"nucleus": "¹⁷O", "count": 1, "role": "the one with the most spin in HSE06", "place_Å": "2.03 -0.11 1.81", "neighbours": "2 Hf at 2.12 to 2.16 Å and 1 Mg at 2.43 Å", "spin_on_each_atom": {"HSE06": 0.802, "DD-PBE0": 0.781, "r²SCAN": 0.719, "PBEsol": 0.582}, "spin_in_its_sphere_in_HSE06": {"s": 0.011, "p": 0.65}, "isotropic_a_MHz": {"HSE06": -44.9, "DD-PBE0": -41.4, "r²SCAN": -86.8, "PBEsol": -22.4}, "core's_part_of_a_in_HSE06_MHz": 103, "axial_b_MHz": {"HSE06": -121, "DD-PBE0": -118, "r²SCAN": -110, "PBEsol": -86.9}, "principal_values_in_HSE06_MHz": [-286, 76.5, 75.2], "axis_of_b_in_HSE06": "0.81 0.56 -0.18", "quadrupole_coupling_eQVzz/h_MHz": {"HSE06": -13.9, "DD-PBE0": -13.6, "r²SCAN": -12.3, "PBEsol": -9.35}, "η_in_HSE06": 0.16}, {"nucleus": "¹⁷O", "count": 1, "place_Å": "4.44 0.47 1.71", "from_the_nearest_atom_with_the_most_spin_Å": 2.48, "neighbours": "3 Hf at 2.05 to 2.26 Å", "spin_on_each_atom": {"HSE06": 0.127, "DD-PBE0": 0.137, "r²SCAN": 0.157, "PBEsol": 0.184}, "spin_in_its_sphere_in_HSE06": {"s": 0.004, "p": 0.114}, "isotropic_a_MHz": {"HSE06": -24.1, "DD-PBE0": -23.0, "r²SCAN": -30.6, "PBEsol": -15.9}, "core's_part_of_a_in_HSE06_MHz": 18.6, "axial_b_MHz": {"HSE06": -21.9, "DD-PBE0": -23.3, "r²SCAN": -26.1, "PBEsol": -28.8}, "principal_values_in_HSE06_MHz": [-67.9, -2.41, -1.96], "axis_of_b_in_HSE06": "1.00 -0.03 -0.08", "quadrupole_coupling_eQVzz/h_MHz": {"HSE06": 2.29, "DD-PBE0": 2.28, "r²SCAN": 2.19, "PBEsol": 2.12}, "η_in_HSE06": 0.92}, {"nucleus": "¹⁷O", "count": 1, "place_Å": "-0.57 0.47 1.74", "from_the_nearest_atom_with_the_most_spin_Å": 2.67, "neighbours": "2 Hf at 2.05 to 2.07 Å and 1 Sc at 2.16 Å", "spin_on_each_atom": {"HSE06": 0.046, "DD-PBE0": 0.05, "r²SCAN": 0.065, "PBEsol": 0.085}, "spin_in_its_sphere_in_HSE06": {"s": 0.001, "p": 0.042}, "isotropic_a_MHz": {"HSE06": -7.24, "DD-PBE0": -6.92, "r²SCAN": -10.5, "PBEsol": -5.3}, "core's_part_of_a_in_HSE06_MHz": 6.89, "axial_b_MHz": {"HSE06": -8.32, "DD-PBE0": -8.91, "r²SCAN": -11.1, "PBEsol": -13.3}, "principal_values_in_HSE06_MHz": [-23.9, 1.19, 0.96], "axis_of_b_in_HSE06": "0.89 -0.46 -0.06", "quadrupole_coupling_eQVzz/h_MHz": {"HSE06": 0.75, "DD-PBE0": 0.74, "r²SCAN": 0.83, "PBEsol": 0.94}, "η_in_HSE06": 0.06}, {"nucleus": "¹⁷⁷Hf", "count": 1, "place_Å": "0.99 1.61 2.49", "from_the_nearest_atom_with_the_most_spin_Å": 2.12, "neighbours": "7 O at 2.07 to 2.23 Å", "spin_on_each_atom": {"HSE06": -0.012, "DD-PBE0": -0.012, "r²SCAN": -0.013, "PBEsol": -0.011}, "spin_in_its_sphere_in_HSE06": {"s": -0.001, "p": -0.001, "d": -0.013}, "isotropic_a_MHz": {"HSE06": -19.9, "DD-PBE0": -19.1, "r²SCAN": -19.4, "PBEsol": -14.5}, "axial_b_MHz": {"HSE06": -0.72, "DD-PBE0": -0.68, "r²SCAN": -0.65, "PBEsol": -0.45}, "principal_values_in_HSE06_MHz": [-21.4, -19.4, -19.1], "axis_of_b_in_HSE06": "-0.57 0.78 0.27"}, {"nucleus": "¹⁷⁷Hf", "count": 1, "place_Å": "3.72 -1.27 2.51", "from_the_nearest_atom_with_the_most_spin_Å": 2.16, "neighbours": "7 O at 2.05 to 2.21 Å", "spin_on_each_atom": {"HSE06": -0.015, "DD-PBE0": -0.015, "r²SCAN": -0.015, "PBEsol": -0.011}, "spin_in_its_sphere_in_HSE06": {"s": -0.001, "p": -0.001, "d": -0.015}, "isotropic_a_MHz": {"HSE06": -18.7, "DD-PBE0": -18.2, "r²SCAN": -18.2, "PBEsol": -14.5}, "axial_b_MHz": {"HSE06": 0.56, "DD-PBE0": 0.55, "r²SCAN": 0.54, "PBEsol": 0.61}, "principal_values_in_HSE06_MHz": [-19.6, -18.9, -17.6], "axis_of_b_in_HSE06": "0.28 0.45 0.85"}, {"nucleus": "¹⁷⁷Hf", "count": 1, "place_Å": "6.29 1.51 2.49", "from_the_nearest_atom_with_the_most_spin_Å": 4.61, "neighbours": "7 O at 2.03 to 2.26 Å", "spin_on_each_atom": {"HSE06": 0.002, "DD-PBE0": 0.002, "r²SCAN": 0.001, "PBEsol": 0.001}, "spin_in_its_sphere_in_HSE06": {"p": 0.001}, "isotropic_a_MHz": {"HSE06": 4.21, "DD-PBE0": 4.25, "r²SCAN": 4.03, "PBEsol": 2.8}, "axial_b_MHz": {"HSE06": 1.37, "DD-PBE0": 1.46, "r²SCAN": 1.55, "PBEsol": 1.7}, "principal_values_in_HSE06_MHz": [6.95, 2.88, 2.8], "axis_of_b_in_HSE06": "0.79 0.43 0.43"}], "agreement_between_methods": {"about": "Each is against HSE06. The overlap is 1 − Σ|s − s′|/Σ(|s| + |s′|) over all atoms, and is 1 where their spins are the same. The counts and the mean are over the shells above that have a principal value of 5 MHz or more in HSE06, and the mean is of the changes' sizes, in the principal value whose axis lies nearest to that of HSE06's largest. DD-PBE0 has nearly HSE06's share of exact exchange in this host, so their agreement is little test.", "DD-PBE0": {"overlap_of_the_atoms'_spins": 0.98, "shells_with_the_same_sign_of_a": "6 of 6", "same_strongest_shell": true, "mean_change_in_the_largest_principal_value_percent": 3}, "r²SCAN": {"overlap_of_the_atoms'_spins": 0.92, "shells_with_the_same_sign_of_a": "6 of 6", "same_strongest_shell": true, "mean_change_in_the_largest_principal_value_percent": 12}, "PBEsol": {"overlap_of_the_atoms'_spins": 0.79, "shells_with_the_same_sign_of_a": "6 of 6", "same_strongest_shell": true, "mean_change_in_the_largest_principal_value_percent": 22}}, "host_crystal": {"space_group": "Pca2_1", "primitive_cell_Å": ["0.0000 5.0301 0.0000", "0.0000 0.0000 5.0588", "5.2461 0.0000 0.0000"], "supercell_matrix": [[-2, 1, -1], [1, -2, -1], [-1, -2, 1]], "nearest_image_Å": 12.4}, "run_times": ["a rough start in PBEsol or PBEsol+U, an HSE06 relaxation, and the couplings in HSE06 and then in the three other methods, in VASP (144 atoms): 6,735 s on 16 vCPUs (Intel Xeon)."]}